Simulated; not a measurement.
{"formula": "Rb5PtO2Se", "space_group": "P4/mmm", "property": "Bader charges", "method": {"name": "r²SCAN+rVV10, with Bader's analysis of the density", "program": "our DFT code", "known_error": "In our tests on over 100 crystals, our DFT code's and VASP's mean charges of an element differed by 0.01 e in the median, and by about 0.3 e at most, in perchlorates, where our DFT code's match a calculation with all the electrons."}, "notes": ["A Bader charge is not an oxidation state: in a salt it's usually smaller, and in an alloy it also counts how the atoms share the space.", "Our own script averages the atoms' charges, and gives any maximum of the density on a bond between two like atoms of a non-metal or metalloid to those atoms.", "The values leave out spin–orbit coupling.", "The remaining notes are on the crystal's structure and ground state.", "Without a U, the gap in r²SCAN+rVV10 of a compound with moments on an open d shell can be several times too narrow.", "The magnetic orders were compared without spin–orbit coupling, which is strong on Pt, and can change which is lowest.", "r²SCAN+rVV10 can choose the wrong magnetic order, or give one to a crystal that really has none."], "caution": "The crystal's structure or ground state is in some doubt; see the notes after the results.", "values": {"mean_charges_e": {"Rb": 0.79, "Pt": -0.05, "O": -1.18, "Se": -1.52}, "mean_basin_volumes_Å3": {"Rb": 28.6, "Pt": 39.9, "O": 15.2, "Se": 53.6}}, "structure": {"cell": {"a": 5.523, "c": 9.242}, "sites": [["Rb", "1a", 0, 0, 0], ["Rb", "4i", 0, 0.5, 0.2617], ["Pt", "1b", 0, 0, 0.5], ["O", "2g", 0, 0, 0.2913], ["Se", "1c", 0.5, 0.5, 0]], "relaxed_in": "r²SCAN+rVV10", "starting_structure": "a calculated one from the Alexandria database"}, "ground_state": {"method": "r²SCAN+rVV10", "program": "our DFT code", "energy_above_hull_meV_per_atom": 0, "magnetic_order": "antiferromagnetic"}, "notes_on_the_results": {"notes": ["The basins leave out 5% of the cell, where the density is under 0.001 electrons per bohr³.", "The remaining notes are on the crystal's structure and ground state.", "In its magnetic order, a distortion strains the crystal by up to 0.3% and shifts atoms by up to 0.05 Å, which is averaged out in the structure that is given."]}, "run_times": {"this_property": ["Our DFT code, r²SCAN+rVV10 single point with Bader charges (18 atoms, 64 k-points, spin-polarised): 63 s on 16 vCPUs (Intel Xeon)."]}}